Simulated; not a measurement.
{"material": "amorphous Nd₀.₆Sc₀.₄O₁.₂₉N₀.₁₄ on monolayer WSe₂", "family": "amorphous insulators on monolayer channels", "design": {"channel": "WSe2", "host": "Nd", "guest": "Sc", "share": 0.4, "nitrogen": 0.1}, "what": "one cell of amorphous Nd₀.₆Sc₀.₄O₁.₂₉N₀.₁₄", "formula": "Nd24Sc16N6O51", "method": "Quenched from the melt with the learned potential PET-MAD, which also gave the vibrations, and relaxed with its cell in r²SCAN (our DFT code). The gap with vibrations is from one snapshot, so its difference from the gap at rest is noisy. A gap is at Γ. It passes over one filled level for every 20 anions, and up to as many empty ones that are spread over fewer than ten atoms. The optical permittivity is from r²SCAN in VASP.", "check_against_measurements": {"summary": "This method failed its check, against 20 barriers for holes by photoemission on MoS₂ and WS₂ of one or more layers. A change of insulator was 1.31 eV off (root mean square), where 0.5 was allowed and predicting no change gives 1.28. The values were 1.0 eV off, and the worst, one each of TiO₂ and ZnO, 2.5 eV. Three changes of channel on silica were 0.95 eV off, against 0.57. Six conduction edges by internal photoemission were from 0.4 eV too low to 1.4 eV too high. These figures are from before hydrogen was tethered to the anions in the melt. The channel's gap, which the barrier for electrons subtracts, is unchecked, as are the density, the permittivity and the bonds.", "properties": {}}, "known_limit": "Where our DFT code holds a lanthanide's 4f shell in the core, it uses pslibrary's PAW files with an added f projector. That projector was set by agreement with VASP, so a repeat in VASP isn't wholly independent.", "caveats": ["The learned potential treated Nd as La. DFT has Nd with its 4f shell in the core, so the edges leave out any 4f levels.", "By our own rule, a cell is partly crystallised if its cations' strongest Bragg peak is over half a perfect crystal's. Glassy ones have 0.15 to 0.4 of it, and some lie between.", "The hybrid's gaps of these glasses can miss those of real films by about 2 eV either way. Silica's is 9.9 eV against a measured 8.9 (Afanas'ev and Stesmans, 2000)."], "quench_ps": 13.8, "partly_crystallised": false, "density_g_cm3": 5.68, "optical_permittivity_zz": 4.484, "gap_ev": {"r2scan": 2.998, "hse06": 3.786, "dielectric_dependent_pbe0": 4.316, "dielectric_dependent_pbe0_with_vibrations": 4.159}, "cations": {"Nd": {"anions_around": 6.333, "median_bond_angstrom": 2.44}, "Sc": {"anions_around": 5.562, "median_bond_angstrom": 2.107}}, "largest_force_left_ev_angstrom": 0.034, "structure_from_learned_potential": {"lattice_angstrom": [[11.521, 0.0, 0.0], [0.0, 11.521, 0.0], [0.0, 0.0, 11.521]], "sites_fractional": [["O", 0.1963, 0.5623, 0.2534], ["O", 0.2511, 0.6187, 0.5837], ["O", 0.4817, 0.3194, 0.933], ["O", 0.3043, 0.3345, 0.2848], ["Nd", 0.8404, 0.8459, 0.6363], ["Sc", 0.1529, 0.7298, 0.2586], ["O", 0.315, 0.7976, 0.343], ["Nd", 0.9084, 0.3492, 0.4034], ["Nd", 0.0366, 0.467, 0.1484], ["O", 0.1374, 0.1586, 0.044], ["O", 0.0765, 0.8094, 0.3934], ["Nd", 0.2375, 0.8175, 0.5426], ["O", 0.8405, 0.6607, 0.7662], ["O", 0.6804, 0.8587, 0.7903], ["O", 0.8237, 0.4486, 0.2205], ["Nd", 0.7281, 0.5331, 0.6265], ["Sc", 0.7772, 0.5948, 0.1027], ["O", 0.916, 0.5452, 0.9961], ["Nd", 0.0404, 0.6084, 0.6698], ["Sc", 0.7053, 0.6987, 0.867], ["O", 0.1536, 0.6594, 0.8676], ["O", 0.1665, 0.8081, 0.1013], ["Sc", 0.3063, 0.3146, 0.7287], ["N", 0.7557, 0.044, 0.097], ["Sc", 0.1028, 0.2782, 0.9187], ["Nd", 0.8153, 0.1857, 0.6666], ["Sc", 0.0601, 0.3228, 0.6436], ["O", 0.0795, 0.0386, 0.2264], ["Nd", 0.0356, 0.0403, 0.4239], ["O", 0.0487, 0.8131, 0.6599], ["O", 0.5468, 0.3239, 0.2051], ["Sc", 0.5611, 0.222, 0.8138], ["Sc", 0.1934, 0.2063, 0.2194], ["Nd", 0.5038, 0.717, 0.3751], ["Nd", 0.3765, 0.448, 0.1348], ["Sc", 0.4315, 0.6099, 0.6398], ["Sc", 0.522, 0.4871, 0.8685], ["N", 0.5249, 0.5173, 0.5212], ["Nd", 0.5964, 0.1677, 0.0807], ["O", 0.1448, 0.4085, 0.7802], ["O", 0.0079, 0.9428, 0.9419], ["Sc", 0.243, 0.5166, 0.8797], ["Nd", 0.2358, 0.4597, 0.4334], ["Nd", 0.6523, 0.8629, 0.155], ["Nd", 0.5125, 0.9324, 0.7083], ["O", 0.3386, 0.8661, 0.7726], ["O", 0.3778, 0.4751, 0.7553], ["O", 0.3618, 0.1761, 0.1242], ["O", 0.4638, 0.8216, 0.1088], ["O", 0.3918, 0.5738, 0.964], ["O", 0.455, 0.778, 0.5687], ["N", 0.0507, 0.298, 0.2684], ["O", 0.9541, 0.3105, 0.0098], ["O", 0.9012, 0.0106, 0.7242], ["O", 0.6641, 0.8531, 0.3635], ["Nd", 0.6822, 0.0523, 0.4039], ["Nd", 0.3309, 0.7825, 0.9535], ["O", 0.5007, 0.0761, 0.8988], ["O", 0.8902, 0.4105, 0.6941], ["Sc", 0.3401, 0.13, 0.9607], ["O", 0.6629, 0.0548, 0.6112], ["N", 0.5333, 0.0554, 0.2463], ["O", 0.1957, 0.4131, 0.0136], ["O", 0.6954, 0.6544, 0.2458], ["Sc", 0.5452, 0.3398, 0.5697], ["Sc", 0.4374, 0.2101, 0.2923], ["O", 0.9803, 0.6766, 0.1937], ["O", 0.8691, 0.9382, 0.4569], ["O", 0.2401, 0.1857, 0.8308], ["O", 0.6246, 0.3757, 0.7388], ["O", 0.7104, 0.3496, 0.503], ["O", 0.7308, 0.1901, 0.8635], ["O", 0.2841, 0.9758, 0.0057], ["O", 0.4449, 0.2149, 0.6782], ["O", 0.9755, 0.2054, 0.5407], ["O", 0.2841, 0.1122, 0.3524], ["Nd", 0.8019, 0.9841, 0.9131], ["Nd", 0.9185, 0.1673, 0.155], ["O", 0.0517, 0.4602, 0.5217], ["O", 0.0095, 0.21, 0.7821], ["N", 0.2325, 0.2952, 0.5731], ["Nd", 0.6367, 0.4571, 0.3175], ["O", 0.572, 0.624, 0.7601], ["Nd", 0.993, 0.7315, 0.9865], ["Nd", 0.1013, 0.02, 0.7573], ["Sc", 0.32, 0.1561, 0.5228], ["Nd", 0.8678, 0.7544, 0.3501], ["N", 0.7809, 0.7646, 0.0149], ["O", 0.6736, 0.5325, 0.964], ["O", 0.4679, 0.5521, 0.2707], ["O", 0.485, 0.2223, 0.4554], ["Nd", 0.3583, 0.9571, 0.2157], ["O", 0.8516, 0.6578, 0.521], ["O", 0.2068, 0.0245, 0.5749], ["Sc", 0.1209, 0.9816, 0.0659], ["Nd", 0.8277, 0.3975, 0.8876], ["O", 0.8405, 0.1642, 0.3393]]}, "structure_after_r2scan": {"lattice_angstrom": [[11.197, -0.099, 0.188], [-0.099, 11.401, -0.254], [0.188, -0.254, 11.646]], "sites_fractional": [["O", 0.1715, 0.5716, 0.2781], ["O", 0.2503, 0.6188, 0.5785], ["O", 0.4654, 0.3127, 0.915], ["O", 0.3176, 0.3413, 0.2868], ["Nd", 0.8644, 0.8248, 0.635], ["Sc", 0.1445, 0.7388, 0.2647], ["O", 0.3163, 0.8081, 0.3389], ["Nd", 0.9094, 0.3429, 0.417], ["Nd", 0.025, 0.4715, 0.1645], ["O", 0.1305, 0.1601, 0.0526], ["O", 0.0661, 0.8217, 0.4028], ["Nd", 0.2371, 0.8186, 0.5359], ["O", 0.8554, 0.6471, 0.7545], ["O", 0.6954, 0.8516, 0.7785], ["O", 0.8375, 0.4506, 0.2567], ["Nd", 0.7343, 0.5207, 0.6247], ["Sc", 0.7677, 0.609, 0.0874], ["O", 0.9167, 0.5453, 0.004], ["Nd", 0.0729, 0.6027, 0.6939], ["Sc", 0.7122, 0.6944, 0.8536], ["O", 0.1622, 0.6593, 0.879], ["O", 0.175, 0.809, 0.1031], ["Sc", 0.3021, 0.3146, 0.7308], ["N", 0.7665, 0.0503, 0.0834], ["Sc", 0.0963, 0.2758, 0.9295], ["Nd", 0.8262, 0.1649, 0.6778], ["Sc", 0.0543, 0.3197, 0.6509], ["O", 0.0692, 0.0354, 0.2276], ["Nd", 0.0263, 0.0354, 0.4239], ["O", 0.0666, 0.8012, 0.6643], ["O", 0.5684, 0.326, 0.1935], ["Sc", 0.5616, 0.2085, 0.7869], ["Sc", 0.1989, 0.2145, 0.2226], ["Nd", 0.5002, 0.7205, 0.3689], ["Nd", 0.3944, 0.4341, 0.1265], ["Sc", 0.4302, 0.61, 0.6334], ["Sc", 0.5199, 0.4819, 0.8558], ["N", 0.5153, 0.5113, 0.5117], ["Nd", 0.6051, 0.169, 0.0596], ["O", 0.1361, 0.4106, 0.7936], ["O", 0.021, 0.9307, 0.9373], ["Sc", 0.2456, 0.5124, 0.8988], ["Nd", 0.2251, 0.4577, 0.4309], ["Nd", 0.6538, 0.8798, 0.1521], ["Nd", 0.5178, 0.9243, 0.7129], ["O", 0.3263, 0.8798, 0.7777], ["O", 0.3692, 0.4823, 0.7551], ["O", 0.3733, 0.1912, 0.118], ["O", 0.4712, 0.828, 0.0944], ["O", 0.3977, 0.5735, 0.9697], ["O", 0.4531, 0.7817, 0.5659], ["N", 0.0596, 0.3081, 0.2807], ["O", 0.944, 0.3104, 0.0243], ["O", 0.9146, 0.9983, 0.7268], ["O", 0.6544, 0.8659, 0.3511], ["Nd", 0.6704, 0.0613, 0.4125], ["Nd", 0.332, 0.7872, 0.9533], ["O", 0.5038, 0.0715, 0.8872], ["O", 0.8736, 0.3822, 0.6977], ["Sc", 0.3463, 0.1385, 0.9562], ["O", 0.6351, 0.0832, 0.6404], ["N", 0.5425, 0.0579, 0.2342], ["O", 0.1963, 0.4108, 0.0287], ["O", 0.6928, 0.6626, 0.2391], ["Sc", 0.5395, 0.3375, 0.5602], ["Sc", 0.4506, 0.2122, 0.2854], ["O", 0.9734, 0.6927, 0.1939], ["O", 0.8496, 0.9405, 0.4756], ["O", 0.2361, 0.1815, 0.8337], ["O", 0.6119, 0.3726, 0.7254], ["O", 0.7065, 0.3572, 0.4871], ["O", 0.7265, 0.2019, 0.8659], ["O", 0.2918, 0.9829, 0.0149], ["O", 0.4303, 0.2104, 0.665], ["O", 0.9771, 0.1986, 0.5443], ["O", 0.2866, 0.1154, 0.3438], ["Nd", 0.8189, 0.9685, 0.9097], ["Nd", 0.9207, 0.1688, 0.1644], ["O", 0.0403, 0.461, 0.5411], ["O", 0.0043, 0.2075, 0.7923], ["N", 0.2309, 0.299, 0.5738], ["Nd", 0.641, 0.4666, 0.3201], ["O", 0.5762, 0.6222, 0.7518], ["Nd", 0.0022, 0.7302, 0.999], ["Nd", 0.1185, 0.0112, 0.759], ["Sc", 0.3179, 0.1552, 0.5185], ["Nd", 0.8462, 0.7618, 0.3501], ["N", 0.7836, 0.769, 0.0039], ["O", 0.675, 0.5299, 0.9504], ["O", 0.468, 0.556, 0.261], ["O", 0.4972, 0.2036, 0.4477], ["Nd", 0.3604, 0.9597, 0.2091], ["O", 0.8035, 0.663, 0.5047], ["O", 0.2008, 0.0213, 0.5689], ["Sc", 0.122, 0.9827, 0.0677], ["Nd", 0.8291, 0.3888, 0.8894], ["O", 0.8404, 0.1524, 0.3479]]}, "run_times": ["r²SCAN and HSE06 on the channel in our DFT code, 2 runs (3 to 12 atoms): 24 to 45 s each on 16 vCPUs (AMD EPYC, Intel Xeon).", "melt, quench and vibrations of the glass with PET-MAD, 6 runs (97 atoms): 1,267 to 1,972 s each on 4 vCPUs (AMD EPYC, Intel Xeon).", "r²SCAN relaxation of the glass in our DFT code, 6 runs (97 atoms): 132 to 431 s each on 16 vCPUs (AMD EPYC, Intel Xeon).", "levels of the glass in our DFT code, once with HSE06 and twice with dielectric-dependent PBE0, 6 runs (97 atoms): 214 to 606 s each on 16 vCPUs (AMD EPYC, Intel Xeon).", "melt and quench of the film with PET-MAD, 16 runs (133 atoms): 885 to 2,456 s each on 4 vCPUs (AMD EPYC, Intel Xeon).", "relaxation of the sheet on the film with PET-MAD and D3, 16 runs (169 atoms): 259 to 741 s each on 4 vCPUs (AMD EPYC, Intel Xeon).", "r²SCAN+rVV10 relaxation of the stack in our DFT code, 15 runs (169 atoms): 97 to 375 s each on 16 vCPUs (AMD EPYC, Intel Xeon).", "r²SCAN+rVV10 relaxation of the stack in our DFT code, with no result as it stopped with an error, 2 runs: 35 to 36 s each on 16 vCPUs (AMD EPYC)."]}